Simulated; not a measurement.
{"formula": "Zr4ZnO2", "space_group": "Cmcm", "property": "electric field gradients and quadrupole couplings", "method": {"name": "r²SCAN", "program": "dft", "known_error": "In our tests on 74 crystals, 83 quadrupole couplings of various elements lay typically 10% from the measured ones, and within 25% four times in five, though small ones can be far off."}, "notes": ["The gradients are for atoms at rest. Vzz is the tensor's principal value of largest size. A coupling is the size of eQVzz/h, for the isotope's tabulated quadrupole moment Q (Stone, IAEA, INDC(NDS)-0833, 2021). A site's number counts its element's sites in the structure's order."], "caution": "Some of these results are doubtful; see the notes after them.", "structure": {"cell": {"a": 3.479, "b": 11.048, "c": 11.258}, "sites": [["Zr", "4a", 0, 0, 0], ["Zr", "4c", 0, 0.4286, 0.25], ["Zr", "8f", 0, 0.2581, 0.6059], ["Zn", "4c", 0, 0.1146, 0.25], ["O", "8f", 0, 0.3752, 0.062]], "relaxed_in": "r²SCAN", "starting_structure": "a calculated one from the Alexandria database"}, "values": {"sites": {"Zr1": {"Vzz_1e21_V_per_m2": -6.95, "asymmetry": 0.22, "isotope": "91Zr", "quadrupole_coupling_size_MHz": 29.6, "highest_NQR_line_MHz": 8.79}, "Zr2": {"Vzz_1e21_V_per_m2": -5.01, "asymmetry": 0.8, "isotope": "91Zr", "quadrupole_coupling_size_MHz": 21.3, "highest_NQR_line_MHz": 5.83}, "Zr3": {"Vzz_1e21_V_per_m2": -4.63, "asymmetry": 0.49, "isotope": "91Zr", "quadrupole_coupling_size_MHz": 19.7, "highest_NQR_line_MHz": 5.67}, "Zn": {"Vzz_1e21_V_per_m2": 2.01, "asymmetry": 0.12, "Vzz_axis": "along a", "isotope": "67Zn", "quadrupole_coupling_size_MHz": 5.92, "highest_NQR_line_MHz": 1.77}, "O": {"Vzz_1e21_V_per_m2": 2.02, "asymmetry": 0.59, "isotope": "17O", "quadrupole_coupling_size_MHz": 1.25, "highest_NQR_line_MHz": 0.354}}}, "ground_state": {"method": "r²SCAN", "program": "dft", "energy_above_hull_meV_per_atom": 83, "magnetic_order": "none"}, "notes_on_the_results": {"notes": ["At Zr1, Zr2, Zr3 and O, a coarser mesh of k-points may change the gradient by up to a quarter, or by 0.04 × 10²¹ V/m² where it is small."]}, "run_times": {"this_property": ["r²SCAN single point with electric field gradients, 2 runs (14 atoms): 13 s (450 k-points) and 19 s (864 k-points) on 16 vCPUs (AMD EPYC)."]}}